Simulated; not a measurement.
{"formula": "FeF3", "space_group": "Cmcm", "property": "phonon spectrum", "method": {"name": "harmonic phonons by finite displacements in r²SCAN+U", "program": "The DFT code for the forces and phonopy 4.13 for the interpolation, with our own scripts for the force constants and sums", "known_error": "In our tests of r²SCAN on magnetic insulators, mostly with a U, the highest optical frequency at Γ, without any longitudinal shift, was typically 1% from the measured one and at worst 35% (17 crystals), and the entropy, which lacks the spins' part, up to 22% too low (4)."}, "notes": ["The force constants are from frozen waves at 6 distinct wavevectors, on a superlattice that is at least 14 Å across.", "Its magnetic state has less symmetry than its space group, as has any distortion that comes with it, which can split modes, and where it makes two kinds of one named point, the softer is listed.", "The LO–TO splitting is from Born charges and ε∞ found by perturbation theory with PBEsol+U, on the crystal as relaxed in PBEsol+U, with a U of 3.5 eV on Fe, so the longitudinal modes and the highest frequency are less sure than the rest.", "The optical frequencies at Γ are without the shift of the longitudinal modes.", "The sums over the modes are given whether or not the crystal survives to each temperature, and leave out anharmonicity, thermal expansion and the spins' part.", "An instability between the calculated wavevectors could be missed, as could a weak one to a uniform strain.", "The Debye temperature is that of a Debye spectrum with the same mean frequency, and can lie far from the usual one, which rests on the sound waves.", "The dispersion's lines are in the reciprocal axes of the conventional cell, and run from Γ up to the wave that doubles the primitive cell. A point with * is interpolated, which is least sure for the lowest branches, and can make a real mode imaginary. At ζ = 0 the longitudinal modes have their shift for that direction.", "Wavevectors q are in the reciprocal axes of the conventional cell. After ≡ comes the shortest equivalent one.", "The remaining notes are on the crystal's structure and ground state.", "In our tests on five chlorides and bromides, the gap in r²SCAN with a U was up to 1.5 eV too narrow. We have tested no fluoride, whose gap may be several eV too narrow.", "r²SCAN+U can choose the wrong magnetic order, or give one to a crystal that really has none."], "caution": "The crystal's structure or ground state is in some doubt; see the notes after the results.", "structure": {"cell": {"a": 7.43, "b": 12.749, "c": 7.531}, "sites": [["Fe", "4a", 0, 0, 0], ["Fe", "8d", 0.25, 0.25, 0], ["F", "4c", 0, 0.0346, 0.25], ["F", "8f", 0, 0.2835, 0.0417], ["F", "8g", 0.2181, 0.7218, 0.25], ["F", "16h", 0.1836, 0.105, 0.5399]], "relaxed_in": "r²SCAN+U (U = 2.5 eV on Fe)", "starting_structure": "a calculated one from the Materials Project"}, "values": {"has_imaginary_modes": false, "highest_frequency_cm-1": 653, "optical_frequencies_at_gamma_cm-1": [68, 69, 71, 81, 83, 93, 93, 124, 126, 137, 140, 159, 163, 165, 169, 169, 176, 176, 177, 178, 180, 183, 191, 196, 201, 201, 203, 205, 208, 210, 213, 218, 223, 225, 235, 258, 276, 284, 285, 288, 308, 321, 379, 380, 388, 394, 396, 414, 417, 419, 420, 420, 427, 430, 431, 479, 483, 486, 488, 499, 499, 501, 506, 506, 573, 588, 589, 623, 624], "highest_longitudinal_frequency_at_gamma_cm-1": 653, "frequencies_at_zone_boundary_cm-1": {"q = (1/2, 1/2, 0)": [41, 51, 76, 78, 86, 97, 102, 105, 115, 116, 124, 126, 130, 131, 141, 147, 151, 152, 160, 171, 174, 181, 188, 190, 193, 195, 197, 201, 203, 208, 209, 210, 247, 256, 257, 259, 264, 265, 281, 284, 290, 297, 303, 312, 317, 321, 322, 350, 350, 384, 396, 398, 409, 424, 434, 445, 448, 453, 459, 464, 465, 485, 490, 499, 502, 504, 607, 607, 611, 633, 633, 640], "q = (1, 0, 0) ≡ (0, 1, 0)": [42, 53, 79, 79, 81, 99, 104, 105, 110, 113, 116, 124, 126, 128, 150, 153, 154, 160, 164, 174, 179, 182, 185, 186, 188, 192, 196, 201, 206, 207, 207, 208, 241, 249, 254, 257, 262, 262, 283, 292, 296, 296, 306, 316, 323, 324, 327, 345, 350, 380, 393, 398, 410, 430, 432, 444, 447, 451, 457, 459, 459, 496, 500, 501, 502, 505, 606, 607, 609, 630, 633, 637], "q = (0, 0, 1/2)": [50, 50, 50, 50, 102, 102, 104, 104, 108, 108, 113, 113, 150, 150, 155, 155, 156, 156, 159, 159, 179, 179, 186, 186, 195, 195, 202, 202, 204, 204, 205, 205, 244, 244, 254, 254, 260, 260, 263, 263, 292, 292, 302, 302, 314, 314, 339, 339, 403, 403, 408, 408, 410, 410, 419, 419, 457, 457, 459, 459, 483, 483, 486, 486, 503, 503, 621, 621, 622, 622, 624, 624], "q = (1, 0, 1/2) ≡ (0, 1, 1/2)": [66, 66, 101, 101, 102, 102, 103, 103, 113, 113, 113, 113, 137, 137, 152, 152, 156, 156, 165, 165, 180, 180, 188, 188, 200, 200, 215, 215, 220, 220, 228, 228, 254, 254, 262, 262, 283, 283, 291, 291, 298, 298, 305, 305, 319, 319, 329, 329, 338, 338, 346, 346, 412, 412, 446, 446, 454, 454, 467, 467, 470, 470, 473, 473, 499, 499, 630, 630, 634, 634, 646, 646], "q = (1/2, 1/2, 1/2)": [67, 67, 97, 97, 102, 103, 110, 110, 112, 112, 116, 116, 137, 137, 141, 142, 153, 153, 169, 170, 184, 184, 188, 188, 202, 202, 215, 215, 225, 226, 230, 231, 249, 250, 266, 268, 275, 275, 287, 287, 301, 301, 308, 308, 313, 313, 330, 330, 333, 334, 347, 348, 416, 416, 438, 440, 460, 460, 470, 470, 473, 473, 474, 475, 488, 488, 630, 630, 635, 635, 649, 649]}, "dispersion_cm-1": {"(ζ, 0, 0)": {"ζ = 0": [0, 0, 0, 68, 69, 71, 81, 83, 93, 93, 124, 126, 137, 139, 159, 163, 165, 169, 169, 176, 176, 177, 179, 180, 183, 196, 197, 201, 203, 205, 208, 210, 210, 218, 223, 225, 235, 247, 258, 276, 284, 285, 288, 308, 321, 379, 380, 388, 394, 396, 414, 417, 419, 420, 427, 429, 430, 431, 479, 483, 486, 499, 499, 501, 502, 506, 573, 587, 589, 623, 624, 642], "ζ = 1/2*": [52, 69, 69, 76, 83, 97, 101, 102, 110, 117, 123, 127, 131, 137, 142, 150, 150, 155, 164, 165, 173, 182, 185, 185, 193, 194, 196, 200, 203, 219, 228, 230, 230, 234, 252, 260, 263, 266, 276, 281, 284, 290, 305, 309, 312, 323, 332, 357, 378, 382, 384, 395, 409, 418, 434, 436, 451, 457, 458, 471, 477, 478, 480, 499, 502, 504, 606, 609, 617, 629, 635, 637], "ζ = 1": [42, 53, 79, 79, 81, 99, 104, 105, 110, 113, 116, 124, 126, 128, 150, 153, 154, 160, 164, 174, 179, 182, 185, 186, 188, 192, 196, 201, 206, 207, 207, 208, 241, 249, 254, 257, 262, 262, 283, 292, 296, 296, 306, 316, 323, 324, 327, 345, 350, 380, 393, 398, 410, 430, 432, 444, 447, 451, 457, 459, 459, 496, 500, 501, 502, 505, 606, 607, 609, 630, 633, 637]}, "(0, ζ, 0)": {"ζ = 0": [0, 0, 0, 68, 69, 71, 81, 83, 93, 93, 124, 126, 137, 140, 159, 163, 165, 169, 169, 176, 177, 178, 179, 183, 183, 191, 196, 201, 201, 203, 208, 210, 213, 218, 219, 225, 235, 252, 258, 277, 284, 285, 288, 308, 321, 380, 380, 388, 394, 396, 417, 418, 420, 420, 422, 427, 431, 434, 479, 483, 488, 499, 499, 501, 506, 506, 573, 588, 589, 623, 624, 639], "ζ = 1/2*": [33, 39, 68, 81, 81, 83, 85, 87, 95, 104, 119, 129, 131, 143, 145, 158, 159, 165, 170, 174, 178, 180, 182, 187, 191, 191, 195, 197, 202, 208, 208, 208, 222, 226, 233, 250, 255, 261, 264, 280, 283, 285, 290, 305, 318, 364, 366, 379, 387, 389, 391, 393, 419, 430, 430, 433, 435, 436, 468, 476, 479, 497, 500, 500, 503, 506, 590, 597, 600, 627, 629, 637], "ζ = 1": [42, 53, 79, 79, 81, 99, 104, 105, 110, 113, 116, 124, 126, 128, 150, 153, 154, 160, 164, 174, 179, 182, 185, 186, 188, 192, 196, 201, 206, 207, 207, 208, 241, 249, 254, 257, 262, 262, 283, 292, 296, 296, 306, 316, 323, 324, 327, 345, 350, 380, 393, 398, 410, 430, 432, 444, 447, 451, 457, 459, 459, 496, 500, 501, 502, 505, 606, 607, 609, 630, 633, 637]}, "(0, 0, ζ)": {"ζ = 0": [0, 0, 0, 68, 69, 71, 81, 83, 93, 93, 124, 126, 137, 139, 159, 163, 165, 169, 169, 176, 176, 177, 179, 180, 183, 191, 196, 201, 201, 203, 205, 210, 213, 218, 223, 225, 235, 256, 271, 276, 284, 285, 288, 308, 321, 379, 380, 390, 396, 397, 414, 417, 419, 420, 420, 427, 430, 431, 479, 483, 486, 488, 499, 499, 501, 506, 573, 588, 589, 623, 624, 653], "ζ = 1/4*": [28, 28, 54, 61, 68, 78, 87, 91, 121, 126, 126, 129, 135, 142, 145, 153, 156, 163, 164, 167, 170, 181, 185, 190, 191, 194, 200, 203, 203, 203, 204, 210, 221, 227, 234, 235, 245, 256, 270, 274, 280, 287, 296, 310, 319, 351, 352, 393, 394, 399, 401, 412, 416, 418, 419, 421, 438, 440, 480, 482, 483, 484, 486, 489, 501, 505, 593, 602, 604, 625, 626, 646], "ζ = 1/2": [50, 50, 50, 50, 102, 102, 104, 104, 108, 108, 113, 113, 150, 150, 155, 155, 156, 156, 159, 159, 179, 179, 186, 186, 195, 195, 202, 202, 204, 204, 205, 205, 244, 244, 254, 254, 260, 260, 263, 263, 292, 292, 302, 302, 314, 314, 339, 339, 403, 403, 408, 408, 410, 410, 419, 419, 457, 457, 459, 459, 483, 483, 486, 486, 503, 503, 621, 621, 622, 622, 624, 624]}}, "density_of_states": {"bin_width_cm-1": 40, "percent_of_modes": [0, 4, 11, 10, 11, 10, 9, 8, 4, 5, 5, 8, 6, 0, 0, 7, 1]}, "mean_frequency_cm-1": 293, "mean_frequency_by_element_cm-1": {"Fe": 281, "F": 296}, "debye_temperature_of_the_mean_frequency_K": 561, "widest_gap_cm-1": 67, "branch_groups": [{"branches": 66, "range_cm-1": [0, 506], "kinetic_energy_percent": {"F": 74, "Fe": 26}}, {"branches": 6, "range_cm-1": [573, 653], "kinetic_energy_percent": {"F": 88, "Fe": 12}}], "zero_point_energy_meV_per_atom": 54.4, "vibrational_free_energy_meV_per_atom": {"50 K": 54, "100 K": 52, "200 K": 41, "298 K": 21, "600 K": -78, "1000 K": -266}, "vibrational_entropy_J_per_K_mol_atoms": {"50 K": 1.6, "100 K": 6.0, "200 K": 15.4, "298 K": 23.0, "600 K": 38.7, "1000 K": 51.1}, "isochoric_heat_capacity_J_per_K_mol_atoms": {"50 K": 3.6, "100 K": 9.7, "200 K": 17.3, "298 K": 20.7, "600 K": 23.7, "1000 K": 24.5}, "isochoric_specific_heat_at_298_K_J_per_g_K": 0.732, "mean_on_site_force_constant_N_per_m": {"Fe": 329, "F": 129}, "rms_displacement_along_one_axis_at_298_K_Å": {"Fe": 0.081, "F": 0.119}, "rms_displacement_along_one_axis_at_0_K_Å": {"Fe": 0.04, "F": 0.066}, "rms_displacement_by_axis_at_298_K_Å": {"Fe": {"a": 0.081, "b": 0.082, "c": 0.079}, "F": {"a": 0.119, "b": 0.117, "c": 0.12}}}, "measured": ["Measured on FeF3 (D0_12, R-3c): heat capacity 91 J/(mol K) (298 K).", "Measured on FeF3 (R-3c): heat capacity 91.002 J/(mol K) (298.15 K).", "Measured on FeF3 (R-3c): heat capacity 22.75 J/(K·mol of atoms) (298.15 K).", "Measured on FeF3 (R-3c): standard entropy 98.4 J/(mol K) (298 K).", "Measured on FeF3 (trigonal, R-3c): standard entropy 98 J/(mol K)."], "ground_state": {"method": "r²SCAN+U", "program": "dft", "energy_above_hull_meV_per_atom": 16, "magnetic_order": "antiferromagnetic"}, "notes_on_the_results": {"notes": ["The zone's boundary is listed only where a wave doubles the cell. The softest mode there has 54% of its kinetic energy on F and 46% on Fe.", "The forces are those of its calculated antiferromagnetic order at 0 K.", "The remaining notes are on the crystal's structure and ground state.", "The crystal lies 16 meV per atom above another structure of this formula, a measured one (COD 1000476) in space group R-3c.", "A non-collinear magnetic order, of which none was calculated, is likely to be lower."]}, "run_times": {"this_property": ["r²SCAN+U single point, 173 runs (spin-polarised): from 14 s (48 atoms, 24 k-points) to 2.9 min (96 atoms, 12 k-points) on 16 vCPUs, summing to 3.4 h.", "PBEsol+U single point (48 atoms, 18 k-points, spin-polarised): 53 s on 4 vCPUs (Intel Xeon).", "PBEsol+U single point (48 atoms, 75 k-points, spin-polarised): 51 s on 16 vCPUs (Intel Xeon).", "PBEsol+U relaxation (48 atoms, 18 k-points, spin-polarised, 5 steps): 40 s on 16 vCPUs (Intel Xeon).", "PBEsol+U single point with band energies, 3 runs (48 atoms, 75 k-points, spin-polarised): from 57 s (bands at 7 k-points) to 99 s (bands at 38 k-points) on 16 vCPUs (Intel Xeon), summing to 4.1 min.", "PBEsol+U DFPT permittivity and Born charges with their ground state (48 atoms, 24 k-points, further k-points of its own for the field's response, spin-polarised): 2.2 min on 16 vCPUs (Intel Xeon).", "phonopy, phonon spectrum and thermal properties from given force constants (24 atoms): 6 s on 4 vCPUs (AMD EPYC).", "phonopy, phonon density of states from given force constants (24 atoms): 3 s on 4 vCPUs (AMD EPYC).", "phonopy, phonon dispersion from given force constants (24 atoms): 3 s on 4 vCPUs (AMD EPYC).", "Together these used 57 vCPU-hours."]}}